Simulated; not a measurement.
{"title": "F• taking H from (*C)₃SiH, on 4H-SiC(0001), with one H on each top Si atom", "sort": "abstraction by a radical", "process": "chemical etching, by neutral molecules or atoms in a vacuum, with no ions, light or solvent", "equation": "(*C)₃SiH + F(g) → (*C)₃Si• + HF(g)", "notation": "A star marks an atom that is bound to the rest of the solid, a dot a dangling bond, and (g) one molecule or atom in the gas.", "surface": "4H-SiC(0001), with one H on each top Si atom.", "molecules": ["F, fluorine atom"], "series": [{"series": "A radical takes an atom from the surface (the surface: 4H-SiC(0001), with one H on each top Si atom; the site: 1; the bond: to H; the atom's end groups: H; the atom's bonds to the solid: 3)", "what_changes": "the etchant", "here": "F"}, {"series": "A radical takes an atom from the surface (the etchant: F; the atom's end groups: H; the atom's bonds to the solid: 3; the kind of bond: an end group's)", "what_changes": "the surface and its site", "here": "4H-SiC(0001), with one H on each top Si atom; site 1; (*C)₃SiH; bond to H"}], "method": {"slab": "The slab was cut from the bulk crystal, with 4 bilayers and an H-capped back. The lowest bilayer and its H are held. For this record DFT relaxed all but the 36 held atoms of the slab's 120 (Si₄₈C₄₈H₂₄), in a periodic cell of 10.65 by 10.65 Å at 120° (0.98 nm²) that is 25 Å high. The cell's sides and the held atoms' places were set beforehand, with our DFT code, another plane-wave PAW code.", "dft": "Plane-wave PAW DFT in VASP 6.6.1, with a cutoff of 500 eV, the Γ point alone, Gaussian smearing of 0.01 eV and a dipole correction. Each gas is one molecule in a box, at the same cutoff. The PAW datasets are VASP's C_GW_new, F_GW_new, H_GW and Si, whose projectors are applied in real space on slabs. Structures were converged on r²SCAN+rVV10's own forces, to 0.03 eV/Å unless a doubt says otherwise, by our optimiser, in which a learned potential only chooses the next point. Each energy is then a single point from a fresh start, with its total moment held at a whole number. Where a closed shell on a slab had orbitals that polarise easily, or a narrow gap, a start with opposed moments was tried too, and a triplet if that won, if the gap was narrow or, in r²SCAN+rVV10, if one atom had filled and empty levels close together. A molecule with a small gap was tried at other total moments. Other methods began from r²SCAN+rVV10's moments, and on a slab kept an open shell's total. The lowest state is given, and that search can miss a lower one. The values in HSE06-D3(BJ), rev-vdW-DF2 and RPBE are such single points on r²SCAN+rVV10's structures, and not those methods' own minima or saddles. RPBE has no dispersion term, so can put a state that dispersion binds, as it does a large adsorbed molecule, far too high. Short launches in RPBE start each run, seed its spins, and print the charges of r²SCAN+rVV10's orbitals, which they then hold still. Their energies and forces, of which VASP can warn, aren't used. HSE06's exact exchange is on VASP's coarser grid (PRECFOCK = Fast), which by an estimate puts about 1% of such cases off by 0.02 to 0.05 eV, or over 10% of a small value.", "search": "Paths were searched with the potential PET-MAD (PET-MAD-S 1.6, learned from r²SCAN without spin), with D3(BJ) added. From 1 choice of reacting atoms it relaxed 96 poses with the bonds half made, tried to climb from 2 of them to saddles, and drove the bonds from 10 other starts, and found 9 paths, repeats included. One of the lowest paths was then tried in DFT. A lower path, or another reaction altogether, may exist. Any barrier between the gas and the path's start wasn't searched for in DFT. Beside those counts, a second search from 22 new starts, with another learned potential, offered DFT no further path. The lowest product was also sought by a second search, from new starts.", "clusters": "A value “on a cluster” is the slab's in HSE06-D3(BJ), plus the named method's less HSE06-D3(BJ)'s on C6H24FSi6, which is cut from each structure around the reacting atoms, with H on its 19 cut bonds. A gas is its own cluster. Those runs are PySCF's, all-electron and scalar-relativistic (X2C), with density fitting and no counterpoise correction. The functionals are in x2c-TZVPPall with added diffuse functions, and the VV10 and rVV10 terms are evaluated on densities that were converged without them. Whatever the cluster leaves out, such as most of a molecule's binding by dispersion, stays the hybrid's. As a test of the cut, the change from r²SCAN+rVV10 to HSE06-D3(BJ) in the reaction energy differs by 0.05 eV between cluster and slab, or 2% of that value. In six steps of deposition, ωB97M-V's values on a cluster lay a mean 0.07 eV (6%) from its values on the whole slab in our DFT code, mostly binding more, and 0.19 eV (25%) for one adsorption.", "zero_point_terms": "They are harmonic, from the vibrations of 6 atoms at and around the reacting bonds, with all the others held. DFT's are from central differences of 0.03 Å, which soften the turning of an X–H, so that a free H₂'s or HF's reads up to about 200i cm⁻¹. "}, "known_errors": ["For five abstractions of H from silanes and germane by H or Br atoms in the gas, whose measured activation energies are 0.03 to 0.22 eV, r²SCAN+rVV10 and HSE06-D3(BJ) gave no barrier, and CCSD(T) on r²SCAN+rVV10's paths was 67% too low, so all missed our mark. These checks, and any counts of repeated searches, are from calculations in our DFT code, another code. The quickest 26 of 28 steps that were searched afresh in both codes had the same sort of outcome, though in one a search found only a part of the path. Their r²SCAN+rVV10 barriers and other energies differed by a mean 0.018 eV (under 2%), and by at most 0.05 eV but for two reaction energies (0.13 and 0.28 eV), whose searches probably found different products. The other 2 weren't compared.", "In a random 44 steps with a whole barrier, a harder search from another seed moved that by a mean 0.04 eV (3%), and lowered no highest saddle by over 0.05 eV, but in two it found only a barrier 0.3 or 0.5 eV (5 or 48%) higher. Of eight with a partial or stray path, it lowered one by 1.05 eV (75% of those barriers' mean). Of 11 with no barrier, it gave a saddle in one. ", "Energies are electronic ones, extrapolated to no smearing, with no zero-point, thermal or entropy terms and no spin–orbit coupling. They hold for this slab and coverage, and the slab's size wasn't varied for this case."], "doubts": ["Semilocal DFT spreads an unpaired electron too widely, which usually lowers a radical's barriers, and can remove them.", "Some of these results are doubtful; see the notes after them."], "reacting_bonds": {"mechanism_searched": "The radical takes H from Si, and leaves with it.", "site_and_mechanism": "directly", "bonds_to_form": ["F121–H109"], "bonds_to_break": ["Si85–H109"]}, "outcome": "No barrier was found along this path. DFT followed it downhill to the reacted state. It starts 0.29 eV below the reactants apart, with the gas's nearest atom 2.6 Å from one of the surface's. The step's largest rise is from the path's end to the products apart.", "values": [{"quantity": "barrier from the path's start to its end", "definition": "No saddle was found, in r²SCAN+rVV10. The other methods didn't test that.", "eV": {"r²SCAN+rVV10": 0.0}}, {"quantity": "largest rise", "definition": "Each method's own largest rise from one state to a later one, between the reactants and the products, among the states that it calculated. In r²SCAN+rVV10 it's from the path's end to the products apart.", "eV": {"r²SCAN+rVV10": 0.21, "HSE06-D3(BJ)": 0.2, "rev-vdW-DF2": 0.2, "RPBE": 0.07, "ωB97M-V on a cluster": 0.13}, "agreement": "The slab's 3 methods with dispersion span 0.01 eV, or 5% of r²SCAN+rVV10's value.", "zero_point_term_to_add_eV": {"r²SCAN+rVV10": -0.03}}, {"quantity": "reaction energy", "definition": "The energy of the products apart less that of the reactants apart. It's negative where the step releases energy. The surface after was relaxed from this path's end, and may not be in its lowest form.", "eV": {"r²SCAN+rVV10": -2.04, "HSE06-D3(BJ)": -1.96, "rev-vdW-DF2": -2.29, "RPBE": -2.22, "ωB97M-V on a cluster": -1.81}, "agreement": "The slab's 3 methods with dispersion agree on the sign, and span 0.33 eV, or 16% of r²SCAN+rVV10's value. RPBE, without dispersion, has the same sign as r²SCAN+rVV10.", "zero_point_term_to_add_eV": {"r²SCAN+rVV10": 0.01}}, {"quantity": "reaction energy before anything leaves", "definition": "The energy of the path's end less that of the reactants apart.", "eV": {"r²SCAN+rVV10": -2.25, "HSE06-D3(BJ)": -2.16, "rev-vdW-DF2": -2.49, "RPBE": -2.29, "ωB97M-V on a cluster": -1.93}, "agreement": "The slab's 3 methods with dispersion agree on the sign, and span 0.33 eV, or 15% of r²SCAN+rVV10's value. RPBE, without dispersion, has the same sign as r²SCAN+rVV10.", "zero_point_term_to_add_eV": {"r²SCAN+rVV10": 0.04}}, {"quantity": "desorption energy of what leaves", "definition": "The energy of the products apart less that of the path's end. It includes the surface's relaxation afterwards, and no barrier to it was searched for.", "eV": {"r²SCAN+rVV10": 0.21, "HSE06-D3(BJ)": 0.2, "rev-vdW-DF2": 0.2, "RPBE": 0.07, "ωB97M-V on a cluster": 0.13}, "agreement": "The slab's 3 methods with dispersion agree on the sign, and span 0.01 eV, or 5% of r²SCAN+rVV10's value. RPBE, without dispersion, has the same sign as r²SCAN+rVV10.", "zero_point_term_to_add_eV": {"r²SCAN+rVV10": -0.03}}], "notes": ["A separate search over sites and conformers found no product of this equation alone that lies more than 0.05 eV below this path's."], "states": {"about": "All of these are r²SCAN+rVV10's, unless a key names another method. An atom's number is its place in the cell, and a bonded neighbour is any atom within about 1.3 times the sum of the covalent radii, which at a saddle can be a mere contact. Energies count from the surface before the step, with any arriving gas far away. Stiff vibrations are the harmonic ones above 1300 cm⁻¹, of the atoms around the reacting bonds alone. An atom's moment is that within its Voronoi cell. A slab's gap and edges are those of the whole thin slab at its k-points, surface states and underside included, so they aren't the material's own. Where a molecule has no bound empty level, its LUMO is a state of its box. The dipole is the whole cell's, and is positive where its positive end is on top. Bader's charges are from VASP's smooth valence density, in basins that critic2 found, and in tests lay up to 0.23 e from those of our DFT code (about 6% of Si's, and 10% of H's). ", "in_order": [{"state": "the surface before the step", "is": "a minimum", "lengths_Å": {"Si85–H109": 1.49}, "stiff_vibrations_per_cm": [2178], "bonded_neighbours_Å": {"Si85": "H109 1.49, C83 1.88, C82 1.88, C73 1.88", "H109": "Si85 1.49"}, "bader_charges_e": {"Si85": 2.73, "H109": -0.66}, "gap_eV": {"r²SCAN+rVV10": 2.84, "HSE06-D3(BJ)": 3.44}, "band_edges_from_the_vacuum_eV": {"r²SCAN+rVV10": {"highest_filled": -6.14, "lowest_empty": -3.29}, "HSE06-D3(BJ)": {"highest_filled": -6.51, "lowest_empty": -3.07}}, "dipole_e_Å": -1.04}, {"state": "the arriving gas", "is": "an atom of F", "bonded_neighbours_Å": {"F121": "none"}, "bader_charges_e": {"F121": 0.0}, "moments_muB": {"molecule": 1.0, "F121": 1.0}}, {"state": "the path's start", "is": "no minimum, but the point from which DFT's free relaxation began, as the potential's search placed it", "energy_eV": -0.29, "lengths_Å": {"F121–H109": 2.58, "Si85–H109": 1.49}}, {"state": "the path's end", "is": "a minimum", "energy_eV": -2.25, "lengths_Å": {"F121–H109": 0.94, "Si85–H109": 2.4}, "stiff_vibrations_per_cm": [3556], "bonded_neighbours_Å": {"Si85": "C83 1.87, C82 1.87, C73 1.87", "H109": "F121 0.94", "F121": "H109 0.94"}, "bader_charges_e": {"Si85": 2.1, "H109": 0.71, "F121": -0.8}, "moments_muB": {"cell": 1.0, "Si85": 0.44, "H109": 0.21}, "gap_eV": {"r²SCAN+rVV10": 1.8, "HSE06-D3(BJ)": 2.27}, "dipole_e_Å": -1.42}, {"state": "the surface after the step", "is": "a minimum", "bonded_neighbours_Å": {"Si85": "C82 1.88, C83 1.88, C73 1.88"}, "bader_charges_e": {"Si85": 2.07}, "moments_muB": {"cell": 1.0, "Si85": 0.64}, "gap_eV": {"r²SCAN+rVV10": 1.74, "HSE06-D3(BJ)": 2.21}, "band_edges_from_the_vacuum_eV": {"r²SCAN+rVV10": {"highest_filled": -5.37, "lowest_empty": -3.63}, "HSE06-D3(BJ)": {"highest_filled": -5.63, "lowest_empty": -3.43}}, "dipole_e_Å": -1.05}, {"state": "the leaving gas", "is": "a molecule of HF", "lengths_Å": {"F121–H109": 0.92}, "stiff_vibrations_per_cm": [4053], "bonded_neighbours_Å": {"H109": "F121 0.92", "F121": "H109 0.92"}, "bader_charges_e": {"H109": 0.78, "F121": -0.78}, "homo_lumo_gap_eV": {"r²SCAN+rVV10": 9.72, "HSE06-D3(BJ)": 10.73}}]}, "structures": {"about": "Positions in Å of the reacting groups and the atoms that hold them, with the vacuum along +z. The minima and saddles are r²SCAN+rVV10's. The slab is periodic in its plane, so two bonded atoms may be printed a cell apart.", "the path's start": "C73 -0.88 4.61 14.66; C82 -3.55 3.07 14.66; C83 -3.55 6.15 14.66; Si85 -2.66 4.61 15.29; H109 -2.66 4.61 16.77; F121 -3.03 4.67 19.33", "the path's end": "C73 -0.88 4.61 14.66; C82 -3.55 3.07 14.66; C83 -3.55 6.16 14.66; Si85 -2.66 4.61 15.22; H109 -2.73 4.61 17.62; F121 -2.82 4.62 18.56"}, "notes_on_the_results": {"doubts": ["It ends on a hexagonally stacked bilayer, which is one of this polytype's two sorts of terrace.", "Off the path, the search met a minimum at -2.10 eV in r²SCAN+rVV10, in which bonds have already changed (Si88–F121 formed). So there may be an easier way, and no value counts from it."]}, "run_times": ["search for the step's paths with the learned potential PET-MAD and D3(BJ) (121 atoms): 1,864 s on 16 vCPUs (AMD EPYC).", "starts for a second search with the learned potential PET-MAD and D3(BJ) (121 atoms): 190 s on 8 vCPUs (AMD EPYC).", "searches for saddles and their ends with a learned potential, and not DFT (121 atoms): 6 s on one shared H100.", "search for the lowest product with the learned potential PET-MAD and D3(BJ) (121 atoms): 121 s on 16 vCPUs (Intel Xeon).", "first guesses at the step's saddles with the learned potential PET-MAD and D3(BJ) (121 atoms): 139 s on 16 vCPUs (AMD EPYC).", "relaxations with a learned potential, and not DFT (119 atoms): 8 s on one shared H100.", "checks of the proposed structures with the learned potential PET-MAD and D3(BJ) (121 atoms): 28 s on 8 vCPUs (AMD EPYC).", "single points of a molecule or a capped cluster in HSE06-D3(BJ), ωB97M-V, r²SCAN+rVV10, in a triple-zeta basis, in PySCF, 4 runs (35 to 37 atoms): 364 to 1,210 s each on 16 vCPUs (AMD EPYC, Intel Xeon).", "single points of a molecule or a capped cluster in HSE06-D3(BJ), ωB97M-V, r²SCAN+rVV10, in a triple-zeta basis, in PySCF, 2 runs (1 to 2 atoms): 7 to 9 s each on 8 vCPUs (Intel Xeon)."]}